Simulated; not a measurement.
{"formula": "Er2MnC4", "space_group": "P-1", "property": "plasma frequency and Fermi velocity", "method": {"name": "r²SCAN", "program": "Our DFT code and BoltzTraP2 26.3.1", "known_error": "In our tests on 28 metals, its plasma frequencies missed the measured ones by 13% in the median and were mostly too high, most of all in the magnets Fe and FeSn, at 1.7 and 2.6 times the measured."}, "notes": ["BoltzTraP2 interpolated the bands from 842 irreducible k-points. The sums over the Fermi surface are at 300 K, without spin–orbit coupling. The plasma frequency is Drude's, unscreened. All electrons are taken to have one mean free path λ, which isn't calculated. Correlations that make electrons heavier are left out.", "These are the figures of the magnetic order that is given, and can change much with that order.", "The remaining notes are on the crystal's structure and ground state.", "Er is calculated as trivalent, with its 4f electrons held in the core, so their moment and levels are left out. Its PAW file is pslibrary's, regenerated with an added f projector that was set by agreement with VASP.", "r²SCAN can give a metal moments that are too large, or that the real one lacks, and can choose the wrong order."], "caution": "The crystal's structure or ground state is in some doubt; see the notes after the results.", "structure": {"cell": {"a": 5.041, "b": 6.511, "c": 6.533, "alpha": 71.17, "beta": 67.42, "gamma": 67.79}, "sites": [["Er", "2i", 0.1463, 0.2017, 0.0091], ["Er", "2i", 0.3512, 0.4898, 0.2997], ["Mn", "2i", 0.2481, 0.004, 0.5009], ["C", "2i", 0.0559, 0.7416, 0.5957], ["C", "2i", 0.1319, 0.5257, 0.7157], ["C", "2i", 0.3708, 0.7795, 0.9762], ["C", "2i", 0.4125, 0.906, 0.7616]], "relaxed_in": "r²SCAN", "starting_structure": "a calculated one from the Materials Project"}, "values": {"plasma_frequency_eV": 2.13, "rms_fermi_velocity_1e5_m_per_s": 2.93, "resistivity_times_mean_free_path_1e-16_ohm_m2": 33.8, "lowest_plasma_frequency_eV": 1.78, "highest_plasma_frequency_eV": 2.53, "resistivity_times_mean_free_path_along_best_axis_1e-16_ohm_m2": 25.9, "resistivity_times_mean_free_path_along_worst_axis_1e-16_ohm_m2": 45.2}, "ground_state": {"method": "r²SCAN", "program": "our DFT code", "energy_above_hull_meV_per_atom": 20, "magnetic_order_without_4f_moments": "antiferromagnetic"}, "notes_on_the_results": {"notes": ["The plasma frequency is 2.53 eV at 3° from [01−1], 2.00 at 12° from [1−1−1] and 1.78 at 12° from a, with a root mean square of 2.13. On their own k-mesh, these sums have 0.26 states per eV and atom at the Fermi level.", "The resistivity times λ is 25.9 × 10⁻¹⁶ Ω m² at 3° from [01−1], 35.7 at 10° from [1−1−1] and 45.2 at 9° from a, with a harmonic mean of 33.8.", "The remaining notes are on the crystal's structure and ground state.", "The crystal's relaxation began in space group Ibam with 14 atoms in the primitive cell, and didn't keep that symmetry.", "Against the structure on which the magnetic orders were first compared, the lowest one's relaxation strains the crystal by up to 1.5% and shifts atoms by up to 0.13 Å."]}, "run_times": {"this_property": ["Our DFT code, r²SCAN single point with band energies, 6 runs (28 atoms, 288 k-points, spin-polarised): from 1.9 min (bands at 123 k-points) to 3.4 min (bands at 421 k-points) on 16 vCPUs (AMD EPYC), summing to 16 min.", "BoltzTraP2, band interpolation and Boltzmann transport, 3 runs (28 atoms, 12 bands): from 4 s (123 irreducible k-points) to 8 s (842 irreducible k-points) on 4 vCPUs (Intel Xeon), summing to 18 s.", "Together these used 4.3 vCPU-hours."]}}